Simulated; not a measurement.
{"formula": "Mg2Ir3Ge2", "space_group": "R-3m", "property": "electric field gradients and quadrupole couplings", "method": {"name": "r²SCAN", "program": "dft", "known_error": "These runs use's own PAW data, which differ from the ground state's."}, "notes": ["The gradients are for atoms at rest. Vzz is the tensor's principal value of largest size. A coupling is the size of eQVzz/h, for the isotope's tabulated quadrupole moment Q (Stone, IAEA, INDC(NDS)-0833, 2021). A site's number counts its element's sites in the structure's order.", "Spin–orbit coupling is left out, which can move the gradients at and beside Ir. In our tests it moved some heavy elements' by next to nothing, and Bi's in Bi₂Se₃ by over half."], "caution": "Some of these results are doubtful; see the notes after them.", "values": {"sites": {"Mg": {"Vzz_1e21_V_per_m2": -1.4, "asymmetry": 0.0, "isotope": "25Mg", "quadrupole_coupling_size_MHz": 6.76, "highest_NQR_line_MHz": 2.03}, "Ir1": {"Vzz_1e21_V_per_m2": 4.19, "asymmetry": 0.0, "Vzz_axis": "along c (towards a neighbouring Mg)", "isotope": "191Ir", "quadrupole_coupling_size_MHz": 82.7, "highest_NQR_line_MHz": 41.3}, "Ir2": {"Vzz_1e21_V_per_m2": 4.66, "asymmetry": 0.0, "Vzz_axis": "along c (towards a neighbouring Ge)", "isotope": "191Ir", "quadrupole_coupling_size_MHz": 92.0, "highest_NQR_line_MHz": 46.0}, "Ge": {"Vzz_1e21_V_per_m2": 9.86, "asymmetry": 0.0, "isotope": "73Ge", "quadrupole_coupling_size_MHz": 46.7, "highest_NQR_line_MHz": 7.79}}}, "structure": {"cell": {"a": 4.284, "c": 20.906}, "sites": [["Mg", "6c", 0, 0, 0.1309], ["Ir", "3a", 0, 0, 0], ["Ir", "6c", 0, 0, 0.2644], ["Ge", "6c", 0, 0, 0.391]], "relaxed_in": "r²SCAN", "starting_structure": "a calculated one from the Alexandria database"}, "ground_state": {"method": "r²SCAN", "program": "dft", "energy_above_hull_meV_per_atom": 56, "magnetic_order": "none"}, "notes_on_the_results": {"notes": ["At Ir2, a coarser mesh of k-points changes the gradient by 5%.", "By Löwdin's projections in the DFT code, Ir1's d orbitals hold 8.23 electrons, and dxy + dx²−y² − (dxz + dyz)/2 − dz² is −0.16, with z along the axis of Vzz; Ir2's d orbitals hold 8.31 electrons, and dxy + dx²−y² − (dxz + dyz)/2 − dz² is −0.12, with z along the axis of Vzz. These counts move charge from anions to cations, so they compare only between sites with like neighbours, and to about 0.03 electron. A positive imbalance makes Vzz more positive, but uneven p orbitals, which aren't counted, often outweigh it.", "The gradient at Ir1 and Ir2 is less sure than the known error says.", "At Mg and Ge, a coarser mesh of k-points may change the gradient by up to a quarter, or by 0.04 × 10²¹ V/m² where it is small."]}, "run_times": {"this_property": ["r²SCAN single point with electric field gradients (7 atoms, 4,000 k-points): 2.4 min on 4 vCPUs (Intel Xeon).", "r²SCAN single point with electric field gradients on a coarser k-mesh as a check (7 atoms, 1,728 k-points): 62 s on 4 vCPUs (Intel Xeon).", "r²SCAN single point (7 atoms, 864 k-points): 14 s on 4 vCPUs (AMD EPYC).", "Together these used 15 vCPU-minutes."]}}